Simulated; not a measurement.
{"formula": "Cu3SbSe4", "space_group": "I-42m", "property": "relaxed structure and ground state", "method": {"name": "revPBE+D3", "program": "dft", "in_general": "The crystal is relaxed with density functional theory in a plane-wave PAW code, using revPBE+D3, with spin. That is revPBE, a GGA functional, with the D3(BJ) correction for dispersion forces. DFT starts from a learned potential's guess (PET-MAD or PET-OMat) where that lies near the starting structure, and from the starting structure too where the guess goes far. A few collinear magnetic orders are tried wherever a moment survives, and the relaxation keeps the starting symmetry unless such an order lowers it. All this is at 0 K, for perfectly ordered crystals, without zero-point energy, spin–orbit coupling or a Hubbard U."}, "values": {"volume_Å3_per_atom": 21.92, "density_g_per_cm3": 5.95, "formation_energy_eV_per_atom": -0.048, "band_gap_eV": 0.0, "magnetic_order": "none"}, "structure": {"cell": {"a": 5.61, "c": 11.144}, "sites": [["Cu", "2a", 0, 0, 0], ["Cu", "4d", 0, 0.5, 0.25], ["Sb", "2b", 0, 0, 0.5], ["Se", "8i", 0.2315, 0.2315, 0.1347]], "relaxed_in": "revPBE+D3", "starting_structure": "a measured one from the Crystallography Open Database", "before_relaxation": {"space_group": "I-42m", "cell": {"a": 5.661, "c": 11.28}, "sites": [["Cu", "2a", 0, 0, 0], ["Cu", "4d", 0, 0.5, 0.25], ["Sb", "2b", 0, 0, 0.5], ["Se", "8i", 0.2421, 0.2421, 0.1313]]}}, "measured": ["Measured at an unlisted temperature: a = 5.661 Å and c = 11.280 Å (Zeitschrift für Kristallographie 209, 685, 1994; COD 8104120). The relaxed volume is 3.0% smaller. In the measured cell, the relaxed fractional coordinates put every atom within 0.10 Å of its measured place."], "notes_on_the_results": {"notes": ["Relaxed Cu₃SbSe₄: space group I-42m, 8 atoms in the primitive cell, 21.92 Å³ per atom, 5.95 g/cm³", "Neighbours: Cu1 has 4 Se at 2.37 Å [CuSe₄ tetrahedron, angles 101 to 114°]. Cu2 has 4 Se at 2.37 Å [CuSe₄ tetrahedron, angles 107 to 114°]. Sb has 4 Se at 2.61 Å [SbSe₄ tetrahedron]. Se has 3 Cu at 2.37 Å and 1 Sb at 2.61 Å. The shortest Cu–Cu distance is 3.95 Å and Cu–Sb 3.95 Å.", "Formation energy: −0.048 eV per atom, from fcc Cu (space group Fm-3m), rhombohedral Sb (space group R-3m) and trigonal Se (space group P3_121).", "Magnetism: no moments. No lower state came from starting with parallel spins.", "Band gap (revPBE+D3): none, as the valence and conduction bands overlap, by at least 0.57 eV. The density of states at the Fermi level, averaged over about 0.1 eV, is 0.28 per eV per atom."]}, "run_times": {"this_calculation": ["revPBE+D3 single point, 5 runs (8 atoms): from 9 s (200 k-points, light settings) to 49 s (200 k-points, spin-polarised, light settings) on 4 vCPUs (Intel Xeon), summing to 2.2 min.", "revPBE+D3 relaxation (8 atoms, 200 k-points, 5 steps): 67 s on 4 vCPUs (Intel Xeon).", "revPBE+D3 single point with band energies, 2 runs (8 atoms, 245 k-points): 13 s (bands at 15 k-points) and 40 s (bands at 114 k-points) on 4 vCPUs (Intel Xeon).", "revPBE+D3 single point with band energies (8 atoms, 245 k-points, bands at 393 k-points): 15 s on 16 vCPUs (AMD EPYC).", "s-dftd3, D3 dispersion energies at several volumes (8 atoms): 1 s on 4 vCPUs (Intel Xeon).", "Together these used 21 vCPU-minutes."]}}